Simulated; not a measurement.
{"formula": "Na2Cu2TiSe4", "space_group": "C2/m", "property": "electric field gradients and quadrupole couplings", "method": {"name": "r²SCAN", "program": "dft", "known_error": "In our tests on 74 crystals, none a known magnet or with a U, 83 quadrupole couplings lay typically 10% from the measured ones, but small ones can be far off, and in four salts with nearly degenerate d orbitals Fe's Mössbauer splittings were mostly 1.6 to 3 times too large."}, "notes": ["The gradients are for atoms at rest. Vzz is the tensor's principal value of largest size. A coupling is the size of eQVzz/h, for the isotope's tabulated quadrupole moment Q (Stone, IAEA, INDC(NDS)-0833, 2021). A site's number counts its element's sites in the structure's order.", "The gradients are those of the magnetic state, whose order, uneven filling of the orbitals or slight distortion can give a site a gradient or an asymmetry that the structure's symmetry forbids. Where it makes a site's atoms differ, the largest is given. An NQR line leaves out the hyperfine field of that order, which would split it."], "caution": "Some of these results are doubtful; see the notes after them.", "values": {"sites": {"Na": {"Vzz_1e21_V_per_m2": -0.33, "asymmetry": 0.67, "isotope": "23Na", "quadrupole_coupling_size_MHz": 0.82, "highest_NQR_line_MHz": 0.44}, "Cu": {"Vzz_1e21_V_per_m2": 0.85, "asymmetry": 0.19, "Vzz_axis": "at 87° to its shortest bond (to Se)", "isotope": "63Cu", "quadrupole_coupling_size_MHz": 4.52, "highest_NQR_line_MHz": 2.27}, "Ti": {"Vzz_1e21_V_per_m2": -1.73, "asymmetry": 0.67, "isotope": "49Ti", "quadrupole_coupling_size_MHz": 10.3, "highest_NQR_line_MHz": 2.11}, "Se1": {"Vzz_1e21_V_per_m2": 5.59, "asymmetry": 0.99}, "Se2": {"Vzz_1e21_V_per_m2": -2.82, "asymmetry": 0.7}}}, "structure": {"cell": {"a": 14.107, "b": 3.771, "c": 7.279, "beta": 112.09}, "sites": [["Na", "4i", 0.1349, 0, 0.5662], ["Cu", "4i", 0.3163, 0, 0.015], ["Ti", "2a", 0, 0, 0], ["Se", "4i", 0.1991, 0, 0.2036], ["Se", "4i", 0.49, 0, 0.2418]], "relaxed_in": "r²SCAN", "starting_structure": "a calculated one, made by putting other elements into a structure from the Materials Project or the Crystallography Open Database and relaxing it with the learned potential PET-OMat"}, "ground_state": {"method": "r²SCAN", "program": "dft", "energy_above_hull_meV_per_atom": 42, "magnetic_order": "ferromagnetic", "kind_of_order_is_decided_in_this_method": false}, "notes_on_the_results": {"notes": ["By Löwdin's projections, Cu's d orbitals hold 9.77 electrons, and dxy + dx²−y² − (dxz + dyz)/2 − dz² is +0.01, with z along the axis of Vzz. These counts move charge from anions to cations, so they compare only between sites with like neighbours, and to about 0.03 electron. A positive imbalance makes Vzz more positive, but uneven p orbitals, which aren't counted, often outweigh it.", "At Na, Ti, Se1 and Se2, a coarser mesh of k-points may change the gradient by up to a quarter, or by 0.04 × 10²¹ V/m² where it is small.", "Where the asymmetry is near 1, Vzz's sign and axis say little.", "The remaining notes are on the crystal's structure and ground state.", "The crystal lies 42 meV per atom above another structure of this formula, one from our own calculations in space group Pm.", "The magnetic order is undecided, since the lowest states are too close to rank with confidence. DFT often gives a metal weak moments that the real one lacks, so this one's may not be real."]}, "run_times": {"this_property": ["r²SCAN single point with electric field gradients, 2 runs (9 atoms, spin-polarised): 2.0 min (1,120 k-points) and 4.4 min (2,400 k-points) on 16 vCPUs (Intel Xeon).", "r²SCAN single point (9 atoms, 648 k-points, spin-polarised): 94 s on 16 vCPUs (Intel Xeon).", "Together these used 2.1 vCPU-hours."]}}